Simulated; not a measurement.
{"formula": "Ho2NiSn6", "space_group": "Cmmm", "property": "surface energy and work function", "of": {"face": "(1 1 0)", "termination": "Sn, with Ho at 0.45 Å beneath it as cut"}, "method": {"name": "r²SCAN on a slab", "program": "our DFT code", "known_error": "In our r²SCAN tests, work functions were 0.2 eV too low on average and up to 0.7 (37 faces of 16 crystals), and five elements' mean surface energies within 21% of measurement; compounds' are untested."}, "notes": ["The slab has no spin, so any moment that Ni would take up at the face is left out.", "The surface stress is rough: in our test on one face of a metal, it went from 0.8 to 1.9 N/m with the mesh and the thickness.", "The cut breaks 11.9 Ho–Sn (3.15 to 3.26 Å), 11.9 Sn–Sn (2.93 to 3.15 Å) and 4.0 Ni–Sn (2.67 Å) bonds per nm², for the two new faces together.", "The slab is bare and stoichiometric. A learned potential (PET-OMat) chose its cut and starting positions, from which r²SCAN relaxed it. A reconstruction may have been missed, and no other thickness was tried.", "The values leave out spin–orbit coupling.", "The remaining notes are on the crystal's structure and ground state.", "Ho is calculated as trivalent, with its 4f electrons held in the core, so their moment and levels are left out. Its PAW file is pslibrary's, regenerated with an added f projector that was set by agreement with VASP.", "The ground state's values with spin–orbit coupling are our DFT code's without it, plus the changes that VASP finds in r²SCAN, since our DFT code can't add it with our PAW files that hold 4f electrons in the core."], "caution": "The crystal's structure or ground state is in some doubt; see the notes after the results.", "values": {"surface_energy_J_per_m2": 0.95, "work_function_eV": 4.12, "tensile_surface_stress_averaged_over_directions_N_per_m": 1.4, "outer_atoms_move_out_from_slab_middle_A": {"Sn": -0.06}}, "structure": {"cell": {"a": 4.317, "b": 22.728, "c": 4.376}, "sites": [["Ho", "4i", 0, 0.1758, 0], ["Ni", "2c", 0.5, 0, 0.5], ["Sn", "4i", 0, 0.4316, 0], ["Sn", "4j", 0, 0.0693, 0.5], ["Sn", "4j", 0, 0.2937, 0.5]], "relaxed_in": "r²SCAN", "starting_structure": "a calculated one from the Open Quantum Materials Database", "slab": {"atoms": 27, "thickness_A": 12.7, "surface_cell": {"a": 4.38, "b": 11.57, "gamma": 90.0}}}, "ground_state": {"method": "r²SCAN", "program": "our DFT code", "energy_above_hull_meV_per_atom": 0, "magnetic_order_without_4f_moments": "none"}, "notes_on_the_results": {"notes": ["Another cut of this face gives 0.88 J/m², as the mean of its two sides.", "The remaining notes are on the crystal's structure and ground state.", "Learned potentials relaxed some other structures of this formula and put them higher, and DFT didn't calculate them, so one may still be lower."]}, "run_times": {"this_property": ["The learned potential PET-OMat, first guess at the structure, which DFT may not use (9 atoms): 11 s on 4 vCPUs (AMD EPYC).", "The learned potential PET-OMat, screening and relaxations of candidate slabs, 3 runs (at most 112 atoms): from 44 s (1 face) to 3.3 min (14 faces) on 16 vCPUs (AMD EPYC), summing to 4.8 min.", "Our DFT code, r²SCAN relaxation in a fixed cell, 5 runs (cell with vacuum): from 16 s (9 atoms, 81 k-points, 4 steps) to 87 s (27 atoms, 36 k-points, 6 steps) on 16 vCPUs (AMD EPYC), summing to 5.2 min.", "Our DFT code, r²SCAN single point (9 atoms, 169 k-points, cell with vacuum): 54 s on 4 vCPUs (AMD EPYC).", "Our DFT code, r²SCAN single point, 7 runs: from 23 s (9 atoms, 1,014 k-points) to 79 s (27 atoms, 65 k-points, cell with vacuum) on 16 vCPUs (AMD EPYC), summing to 5.1 min.", "Together these used 4.1 vCPU-hours.", "These runs were for 5 cuts of its faces together."]}}